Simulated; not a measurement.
{"formula": "Hf6MoPd", "space_group": "I4/mmm", "property": "orbital make-up of the electronic states", "method": {"name": "r²SCAN, with Löwdin's projections of the states", "program": "our DFT code", "known_error": "In our tests on 61 crystals, our DFT code and VASP agreed within 0.05 eV on a centre and 1 point on a share nine times in ten, but another choice of orbitals often changes a share by 10 to 60% of itself, and typically moves a centre by 0.1 eV, or by 0.3 for an early metal's d and 0.7 for a metal's p."}, "notes": ["Our DFT code projects the states on free atoms' orbitals, made orthogonal by Löwdin's method, and our own script averages over energy, so counts and shares are approximate.", "A shell's centre is the mean energy of the middle 80% of its filled states, over all its element's atoms, and its marks are the means around their 10% and 90% points. Its count includes its share of the bonds, so a formally empty shell has one too.", "Energies are from the Fermi level, and states are counted down to −12 eV, or −17 for Hf 5d and Mo 4d. A shell may have gaps between its marks, so its centre is a mean and needn't be a level. Weight in a distant band can pull a mark far out, and the centre too.", "Densities of states are of both spins, and are converged to about 5%, except beside narrow peaks and in dips. Those at the Fermi level are averaged over about 0.1 eV, so beside a steep edge they take in its tail.", "The rest of the states lies in shells that aren't named, such as most elements' outer s, or in no orbital, as between the atoms. Most metals' empty p shells aren't projected on, so their neighbours' counts and shares take in part of that weight.", "These states are calculated without spin–orbit coupling, which would split Hf 5d."], "values": {"filled_shells": {"Hf 5d": {"electrons_per_atom": 3.0, "centre_eV": -1.58, "lower_mark_eV": -3.9, "upper_mark_eV": -0.3}, "Mo 4d": {"electrons_per_atom": 5.6, "centre_eV": -1.46, "lower_mark_eV": -3.6, "upper_mark_eV": -0.5}, "Pd 4d": {"electrons_per_atom": 9.1, "centre_eV": -4.04, "lower_mark_eV": -4.6, "upper_mark_eV": -2.3}}, "states_at_the_fermi_level_per_eV_per_atom": 1.12, "mean_states_per_eV_per_atom_in_ranges_from_the_fermi_level": {"−1.5 to 0 eV": 1.25, "−0.3 to 0 eV": 1.11, "0 to 0.3 eV": 1.01, "0 to 1.5 eV": 0.74}, "shares_at_the_fermi_level_percent": {"Hf 5d": 68, "Mo 4d": 11, "Pd 4d": 6, "the rest": 15}, "states_at_the_fermi_level_per_eV_per_atom_of_its_element": {"Hf 5d": 1.03, "Mo 4d": 0.96, "Pd 4d": 0.52}}, "structure": {"cell": {"a": 4.651, "c": 14.865}, "sites": [["Hf", "4e", 0, 0, 0.2446], ["Hf", "8g", 0, 0.5, 0.1104], ["Mo", "2a", 0, 0, 0], ["Pd", "2b", 0, 0, 0.5]], "relaxed_in": "r²SCAN", "starting_structure": "a calculated one from the Alexandria database"}, "ground_state": {"method": "r²SCAN", "program": "our DFT code", "energy_above_hull_meV_per_atom": 80, "magnetic_order": "none"}, "notes_on_the_results": {"notes": ["Within 1.5 eV of the Fermi level the density of states, per eV and atom and averaged over about 0.1 eV, is highest (1.67) at −0.65 eV. It stays above half of that from −1.58 to +0.53 eV, which reaches beyond those 1.5 eV. Within 1.5 eV of the Fermi level it is lowest (0.38) at +0.85 eV."]}, "run_times": {"this_property": ["Our DFT code, r²SCAN single point with density of states (8 atoms, 8×8×8 k-mesh, 15×15×15 k-mesh for the density of states): 65 s on 16 vCPUs (Intel Xeon)."]}}